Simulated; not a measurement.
{"formula": "K2MgH4", "space_group": "I4/mmm", "property": "effective masses", "method": {"name": "r²SCAN without spin–orbit coupling or phonons, as the bare bands' conductivity masses, averaged over each edge's carriers at 300 K", "program": "The DFT code and BoltzTraP2 26.3.1", "known_error": "In our tests against HSE06 with spin–orbit coupling, r²SCAN's mean masses were 8% off for the electrons of 12 semiconductors and 13% off for the holes of nine, which were mostly too light."}, "notes": ["A carrier's mass is the harmonic mean over directions.", "The distance to the next band is the least at one k-point, among the states within 0.1 eV of the edge.", "Coordinates of k are in the reciprocal axes of the conventional cell.", "The remaining notes are on the crystal's structure and ground state.", "The gap in r²SCAN is typically 20 to 30% too narrow, by our tests."], "values": {"electron_mass_mₑ": 0.48, "electron_masses_by_direction_mₑ": {"in the ab plane": 0.47, "along c": 0.52}, "electron_density_of_states_mass_mₑ": 1.2, "effective_density_of_conduction_states_at_300_K_per_cm3": 3.3e+19, "conduction_bottom_at": "near k = (0.29, 0.29, 0)", "distance_to_the_next_conduction_band_eV": 1.38, "hole_mass_mₑ": 1.5, "hole_masses_by_direction_mₑ": {"in the ab plane": 1.1, "along c": 6.5}, "hole_density_of_states_mass_mₑ": 4.2, "effective_density_of_valence_states_at_300_K_per_cm3": 2.1e+20, "valence_top_at": "Γ", "distance_to_the_next_valence_band_eV": 0.19}, "structure": {"cell": {"a": 4.009, "c": 13.529}, "sites": [["K", "4e", 0, 0, 0.3558], ["Mg", "2a", 0, 0, 0], ["H", "4c", 0, 0.5, 0], ["H", "4e", 0, 0, 0.1479]], "relaxed_in": "r²SCAN", "starting_structure": "a measured one, of the deuterated compound, from the Crystallography Open Database"}, "ground_state": {"method": "r²SCAN", "program": "dft", "energy_above_hull_meV_per_atom": 0, "magnetic_order": "none"}, "run_times": {"this_property": ["r²SCAN single point with band energies, 4 runs (7 atoms, 100 k-points): from 5 s (bands at 41 k-points) to 11 s (bands at 244 k-points) on 4 vCPUs (AMD EPYC), summing to 33 s.", "r²SCAN single point with band energies, 2 runs (7 atoms, 100 k-points, bands at 320 k-points): 5 to 7 s each on 16 vCPUs (AMD EPYC).", "BoltzTraP2, band interpolation and Boltzmann transport (7 atoms, 3 bands, 581 irreducible k-points): 28 s on 4 vCPUs (AMD EPYC).", "Together these used 7.3 vCPU-minutes."]}}